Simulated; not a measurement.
{"material": "amorphous Zr₅₀Ti₃₉La₁₁ oxide", "nominal_atomic_percent": {"La": 3.74, "O": 66.04, "Ti": 13.24, "Zr": 16.98}, "how_its_cells_were_made": "The learned potential PET-MAD-S 1.6 cooled 6 melts of about 100 atoms (starting temperature 3400 to 3900 K) at 75 to 250 K/ps, with its pressure corrected to DFT's, to 45% of their starting temperature, and then to 300 K in a few ps. VASP, in r²SCAN+rVV10 without spin, then relaxed each glass's atoms and volume at 0 K. Springs kept the hot anions from pairing. So fast a quench leaves more disorder than a real glass has, and the composition may really crystallise or unmix.", "cells": 6, "density": {"method": "The volume that VASP's r²SCAN+rVV10 gave after the learned potential's quench.", "known_error": "It was 4% from the measured density (root mean square) in 45 oxide glasses and dense films.", "g_per_cm3": 5.0}, "thermal_conductivity": {"method": "Calculated by the harmonic theory of Allen and Feldman, in r²SCAN+rVV10 without spin, by our plane-wave PAW DFT code. That relaxed each cell's atoms again at its volume, to 0.003 eV/Å, and found its force constants by perturbation theory, at 500 eV and Γ. They were interpolated to 4×4×4 wavevectors, with the long-ranged forces of the Born charges. A mode's diffusivity sums its couplings to the others by the heat flux, and we gave that sum's delta function a Gaussian's standard deviation of 1.1 to 1.2 meV, which is four spacings of the lower half of the modes. The modes have Bose–Einstein statistics, and the structure is frozen at every temperature. Anharmonicity, the long free paths of sound waves, any electrons' heat and a film's interfaces are left out.", "known_error": "It usually reads low, and it failed its check on films. For about 55 bulk oxide glasses at room temperature, it gave a median 0.8 of the measured value, and 0.65 to 1.1 for eight in ten. About a quarter of those were measured as diffusivities, which we multiplied by our own heat capacities. For 19 oxide and nitride films the median was 0.8 too, but that range was 0.5 to 1.6, and it predicted the changes between one laboratory's films no better than assuming none. In–Zn and In–Ga–Zn oxides read 0.45 to 0.75, and no oxide of Hf or Zr could be checked. Other temperatures are nearly unchecked, and the cold values can be much lower still, as Si₃N₄'s was at 100 K.", "numerical_tests": "In tests on three to fourteen oxide cells each, other k-points, a higher cutoff or HSE06 moved the value at 300 K by under 2%. Twice the atoms moved Al₂O₃'s by 2%, and SiO₂'s by −1 ± 8%. VASP's force constants, with our own sum, agreed within 3% in two cells.", "at_300_k_w_per_m_k": 0.989, "its_standard_error_over_the_cells": 0.02, "by_cell_at_300_k_w_per_m_k": {"1": 0.97, "2": 1.0, "3": 0.965, "4": 0.964, "5": 1.06, "6": 0.972}, "thermal_diffusivity_at_300_k_mm2_per_s": 0.396, "by_temperature_w_per_m_k": {"100 K": 0.456, "150 K": 0.66, "200 K": 0.809, "250 K": 0.914, "300 K": 0.989, "400 K": 1.08, "500 K": 1.13, "600 K": 1.16}}, "minimum_thermal_conductivity": {"method": "Cahill and Pohl's formula, for comparison, with the speeds of sound from Voigt's averages of VASP's r²SCAN+rVV10 elastic constants. For those a learned potential proposed how the ions follow a strain.", "known_error": "For about 75 oxides and nitrides, the value at 300 K was a median 1.0 times the measured one, and 0.7 to 1.6 for eight in ten. Such cells' Young's moduli average about a fifth under the measured ones, so the speeds are probably a tenth low.", "longitudinal_and_transverse_speeds_km_per_s": [5.9, 3.08], "at_300_k_w_per_m_k": 1.1, "at_high_temperature_w_per_m_k": 1.2}, "thermodynamics": {"method": "Our harmonic sums over the same r²SCAN+rVV10 modes of our DFT code, at constant volume.", "known_error": "They weren't checked against measurements. They leave out anharmonicity, expansion, the glass transition and the configurational entropy.", "heat_capacity_j_per_g_k": {"100 K": 0.192, "150 K": 0.303, "200 K": 0.39, "250 K": 0.454, "300 K": 0.5, "400 K": 0.559, "500 K": 0.593, "600 K": 0.613}, "vibrational_entropy_at_300_k_j_per_k_and_mole_of_atoms": 18.7, "zero_point_energy_mev_per_atom": 69.5}, "vibrations": {"method": "Our sums over the same harmonic r²SCAN+rVV10 modes and Allen–Feldman diffusivities of our DFT code, with the cells pooled. A participation ratio is 1 where all atoms share a mode's energy equally.", "known_error": "They weren't checked against measurements. In four cells of various glasses, VASP's wavenumbers agreed within about 5 cm⁻¹ (root mean square). So small a cell describes the lowest band poorly, and overstates a localised mode's participation ratio.", "columns": ["per cent of the modes", "their mean diffusivity in mm²/s", "per cent of the conductivity at 300 K", "their mean participation ratio at Γ", "per cent of the infrared intensity at Γ, by the Born charges of every cell"], "by_wavenumber_per_cm": {"0 to 50": [1.3, 1.016, 4.3, 0.1, 0.1], "50 to 100": [5.5, 0.594, 10.8, 0.21, 0.9], "100 to 150": [8.2, 0.489, 13.1, 0.31, 1.8], "150 to 200": [8.7, 0.44, 12.1, 0.4, 3.5], "200 to 250": [9.1, 0.398, 11.0, 0.43, 6.8], "250 to 300": [9.2, 0.382, 10.2, 0.46, 9.9], "300 to 350": [8.3, 0.354, 8.1, 0.47, 12.7], "350 to 400": [8.0, 0.338, 7.0, 0.43, 13.1], "400 to 450": [7.4, 0.322, 5.8, 0.41, 10.7], "450 to 500": [7.1, 0.314, 5.0, 0.37, 11.3], "500 to 550": [6.5, 0.299, 4.0, 0.35, 8.6], "550 to 600": [5.4, 0.288, 2.9, 0.32, 6.5], "600 to 650": [3.9, 0.29, 1.9, 0.31, 4.6], "650 to 700": [2.8, 0.3, 1.3, 0.29, 2.9], "700 to 750": [3.2, 0.293, 1.3, 0.28, 2.1], "750 to 800": [2.8, 0.262, 0.9, 0.2, 2.0], "800 to 850": [1.5, 0.199, 0.3, 0.12, 1.3], "850 to 900": [1.0, 0.151, 0.1, 0.08, 1.0], "900 to 950": [0.1, 0.111, 0.0, 0.03, 0.3]}}, "dielectric_response": {"method": "Perturbation theory in r²SCAN+rVV10 by our DFT code, on a shifted 2×2×2 mesh, with the ions' part from the harmonic modes at Γ. One soft mode can dominate that part in a cell, so these are medians over every cell.", "known_error": "These weren't themselves checked against measurements. In 356 oxide cells both constants were a median 2% above those of a method in VASP, whose static constant erred by about 25% against measured oxides. That one was 1.6 to 1.8 times too high for five of nine films with much La or Zr, and only 0.4 to 0.6 of the four highest measured constants, those of Nb₂O₅, SrTa₂O₆, LaLuO₃ and a bismuth borate.", "electronic_dielectric_constant": 4.89, "static_dielectric_constant": 26.3, "mean_born_charges_e": {"La": 4.45, "O": -2.59, "Ti": 4.88, "Zr": 5.28}}, "notes_on_the_results": {"remarks": ["1 of the 6 melts showed Bragg peaks at first, and ended amorphous only when cooled again, faster."]}, "run_times": ["r²SCAN+rVV10 relaxation, perturbation theory with a field and Allen–Feldman sums in our DFT code, 6 runs (98 to 103 atoms): 407 to 672 s each on 16 vCPUs (AMD EPYC)."]}